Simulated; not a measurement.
{"formula": "SiC", "space_group": "R3m", "property": "refractive index and optical absorption", "method": {"name": "r²SCAN by independent particles, moved to HSE06's gap, without excitons, local fields, phonons or spin–orbit coupling", "program": "dft", "known_error": "In our tests on 54 crystals with direct gaps over 1.2 eV, it missed the refractive index measured below the gap by 3% on average, while Abbe numbers were about a quarter too high, and absorption near the edge was often only half the measured."}, "notes": ["The onsets share the error of HSE06's gap. In our tests on 150 semiconductors to which it gave 1 to 4 eV, HSE06 missed the measured gap by 0.3 eV on average, and was up to about 1 eV too narrow in ionic ones.", "Coordinates of k are in the reciprocal axes of the conventional cell.", "The remaining notes are on the crystal's structure and ground state.", "A crystal with this formula and space group has been made, but this one began from another, predicted structure, and needn't have the same arrangement of atoms.", "The gap in r²SCAN is typically 20 to 30% too narrow, by our tests."], "values": {"refractive_index_at_long_wavelengths": 2.5, "electronic_permittivity": 6.24, "refractive_index_at_589_nm": 2.57, "refractive_index_at_589_nm_by_polarisation": {"across c": 2.55, "along c": 2.6}, "birefringence_at_long_wavelengths": 0.038, "birefringence_at_589_nm": 0.045, "abbe_number": 31, "onset_of_direct_absorption_at_1_per_μm_eV": 4.7, "onset_above_band_gap_eV": 1.84, "onset_of_direct_absorption_at_10_per_μm_eV": 5.32, "direct_absorption_at_589_nm_per_μm": 0, "efficiency_of_an_ideal_solar_cell_0.5_μm_thick_by_direct_absorption_percent": 0.0}, "measured": ["Measured on SiC (3C, F-43m): electronic permittivity 6.38 (infrared transmission).", "Measured on SiC (3C, F-43m): electronic permittivity 6.52.", "Measured on SiC (α): electronic permittivity 6.7 (from n squared).", "Measured on SiC (phase not stated): refractive index 2.654.", "Measured on SiC (6H, P63mc): refractive index 2.55 (in the basal plane, 300 K, infrared).", "Measured on SiC (6H, P63mc): refractive index 2.68 (at 620 nm, along c, 293 K).", "Measured on SiC (α, wurtzite, P63mc): refractive index 2.65 (300 K).", "Measured on SiC (phase not stated): refractive index 2.6351 (single crystal, at 632.8 nm, in the basal plane).", "Measured on SiC (phase not stated): refractive index 2.65 (powder).", "Measured on SiC (α, P63mc): refractive index 2.654 (in the basal plane, 298 K).", "Measured on SiC (75-layer polytype, R3m): size of the birefringence 0.0409 (doped, at 584 nm, interference fringes in a prism)."], "structure": {"cell": {"a": 3.078, "c": 188.875}, "sites": [["Si", "3a", 0, 0, 0], ["Si", "3a", 0, 0, 0.0267], ["Si", "3a", 0, 0, 0.0534], ["Si", "3a", 0, 0, 0.08], ["Si", "3a", 0, 0, 0.1333], ["Si", "3a", 0, 0, 0.1733], ["Si", "3a", 0, 0, 0.2133], ["Si", "3a", 0, 0, 0.2666], ["Si", "3a", 0, 0, 0.2933], ["Si", "3a", 0, 0, 0.32], ["Si", "3a", 0, 0, 0.3734], ["Si", "3a", 0, 0, 0.4267], ["Si", "3a", 0, 0, 0.4533], ["Si", "3a", 0, 0, 0.48], ["Si", "3a", 0, 0, 0.5333], ["Si", "3a", 0, 0, 0.56], ["Si", "3a", 0, 0, 0.5867], ["Si", "3a", 0, 0, 0.64], ["Si", "3a", 0, 0, 0.68], ["Si", "3a", 0, 0, 0.7334], ["Si", "3a", 0, 0, 0.7733], ["Si", "3a", 0, 0, 0.8267], ["Si", "3a", 0, 0, 0.8533], ["Si", "3a", 0, 0, 0.9067], ["Si", "3a", 0, 0, 0.9467], ["C", "3a", 0, 0, 0.01], ["C", "3a", 0, 0, 0.0367], ["C", "3a", 0, 0, 0.0633], ["C", "3a", 0, 0, 0.09], ["C", "3a", 0, 0, 0.1434], ["C", "3a", 0, 0, 0.1834], ["C", "3a", 0, 0, 0.2233], ["C", "3a", 0, 0, 0.2766], ["C", "3a", 0, 0, 0.3033], ["C", "3a", 0, 0, 0.33], ["C", "3a", 0, 0, 0.3834], ["C", "3a", 0, 0, 0.4367], ["C", "3a", 0, 0, 0.4633], ["C", "3a", 0, 0, 0.49], ["C", "3a", 0, 0, 0.5433], ["C", "3a", 0, 0, 0.57], ["C", "3a", 0, 0, 0.5967], ["C", "3a", 0, 0, 0.65], ["C", "3a", 0, 0, 0.69], ["C", "3a", 0, 0, 0.7434], ["C", "3a", 0, 0, 0.7834], ["C", "3a", 0, 0, 0.8367], ["C", "3a", 0, 0, 0.8633], ["C", "3a", 0, 0, 0.9167], ["C", "3a", 0, 0, 0.9567]], "relaxed_in": "r²SCAN", "starting_structure": "a calculated one from the Materials Project"}, "ground_state": {"method": "r²SCAN", "program": "dft", "energy_above_hull_meV_per_atom": 0, "magnetic_order": "none"}, "notes_on_the_results": {"notes": ["Every transition is moved up by 0.58 eV, which makes the least direct gap 4.09 eV, as in HSE06. The band gap in HSE06 is 2.86 eV, and without phonons nothing is absorbed between the two.", "The transition across r²SCAN's least direct gap, at the zone-boundary point k = (0.5, 0, 0.5), is forbidden or nearly so: its Kane energy 2|p|²/m is under 0.01 eV. The first transition at that point whose mean Kane energy is 1 eV or more lies 0.76 eV higher.", "Direct absorption that is under 1 per μm, but can still matter in a thick piece, begins at the least direct gap of 4.09 eV.", "The polarisations' onsets lie close together: their spread, from where one reaches 1 per μm to where all do, is 0.05 eV.", "Up to 11 eV, the mean ε₂, smoothed by 0.1 eV, has a peak of 16 at 8.1 eV.", "Sunlight (AM1.5G) offers 2.7 mA/cm² above the band gap of 2.86 eV, of which a film 500 nm thick on a mirror, with no reflection at its front, absorbs 0.0 by direct transitions. With only the radiative loss of a perfect absorber with that gap, a film's efficiency would be 0.0%. With so indirect a gap a real film also absorbs with a phonon's help, as silicon does, and could be far more efficient."]}, "run_times": {"this_property": ["HSE06 single point with band energies (50 atoms, 64 k-points, bands at 2 k-points): 3.2 min on 32 vCPUs (Intel Xeon).", "r²SCAN single point with independent-particle optics (50 atoms, 100 k-points, 224 bands, k·p interpolation between the k-points): 44 s on 16 vCPUs (AMD EPYC).", "r²SCAN single point with independent-particle optics (50 atoms, 100 k-points, 1 k-point for the optics, 77 empty bands): 34 s on 16 vCPUs (Intel Xeon).", "Together these used 2.1 vCPU-hours."]}}